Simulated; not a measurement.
{"material": "amorphous Al₀.₉Sn₀.₁O₁.₅₅ on 4H-SiC", "family": "amorphous insulators on GaN and silicon carbide", "design": {"channel": "4H-SiC", "host": "Al", "guest": "Sn", "share": 0.1, "nitrogen": 0}, "what": "one cell of amorphous Al₀.₉Sn₀.₁O₁.₅₅", "formula": "Al44Sn5O76", "method": "Quenched from the melt with the learned potential PET-MAD, which also gave the vibrations, and relaxed with its cell in r²SCAN (our DFT code). The gap with vibrations is from one snapshot, so its difference from the gap at rest is noisy. A gap is at Γ. It passes over one filled level for every 20 anions, and up to as many empty ones that are spread over fewer than ten atoms. The number of empty levels that are passed over is 1 in r²SCAN, 1 in HSE06, and in dielectric-dependent PBE0 1 at rest and 0 in the snapshot. So those four gaps may not all end on the same level. With no empty level passed over in each, and the same filled ones, the gaps would be 2.54, 3.67, 5.82 and 6.13 eV. Our DFT code is version 0.2.0, and VASP is version 6.6.1, in our patched build r10. PET-MAD gives forces in two ways, as the gradient of its energy and by a quicker direct prediction, which needn't agree with it. This cell was quenched with the gradient, and the glasses in the method's own check against measurements with the direct forces. The optical permittivity is from r²SCAN in VASP.", "check_against_measurements": {"summary": "Barriers for holes were compared with 18 photoemission values from three groups, mostly of simple oxides on GaN. A change of insulator within one group's values was 0.63 eV off, against 1.03 eV for predicting no change, but among the metal oxides alone it was hardly better than predicting no change. Barriers for electrons failed the same check (1.6 eV off, no better than no change), and oxynitrides, the interface's own dipole and the other properties are unchecked.", "properties": {"barrier for holes": {"bar": "missed, with an error in a change of 0.63 eV, where 0.5 was allowed and predicting no change gives 1.03", "least_change_taken_as_resolved": "0.65 eV"}}, "failed": {"barrier for electrons": "an error in a change of 1.63 eV, against a bar of 0.50 and 1.60 for predicting no change"}}, "known_limit": "Against 12 measured cases on GaN and SiC, ten of this method's conduction edges were within about 0.8 eV, as often high as low. MgO's was about 3 eV too low, and that of an oxide of Al and Ti 1.5 eV too high. So a change in the barrier for electrons between insulators was no better than predicting none.", "caveats": ["By our own rule, a cell is partly crystallised if its cations' strongest Bragg peak is over half a perfect crystal's. Glassy ones have 0.15 to 0.4 of it, and some lie between.", "The hybrid's gaps of these glasses can miss those of real films by about 2 eV either way. Silica's is 9.9 eV against a measured 8.9 (Afanas'ev and Stesmans, 2000), and MgO's barriers on GaN are 2.3 eV for holes and 0.1 for electrons, against a measured 1.2 and 2.8 (Supardan and colleagues, 2019)."], "quench_ps": 13.8, "partly_crystallised": false, "density_g_cm3": 2.938, "optical_permittivity_zz": 2.576, "gap_ev": {"r2scan": 3.594, "hse06": 4.714, "dielectric_dependent_pbe0": 6.883, "dielectric_dependent_pbe0_with_vibrations": null}, "cations": {"Al": {"anions_around": 4.295, "median_bond_angstrom": 1.793}, "Sn": {"anions_around": 5.2, "median_bond_angstrom": 2.057}}, "largest_force_left_ev_angstrom": 0.501, "structure_from_learned_potential": {"lattice_angstrom": [[11.925, 0.0, 0.0], [0.0, 11.925, 0.0], [0.0, 0.0, 11.925]], "sites_fractional": [["Al", 0.4137, 0.8562, 0.5537], ["O", 0.8877, 0.0226, 0.6769], ["O", 0.4422, 0.3865, 0.7928], ["O", 0.4374, 0.739, 0.7445], ["Al", 0.4275, 0.9954, 0.7802], ["O", 0.0609, 0.2798, 0.9745], ["O", 0.2631, 0.1779, 0.9095], ["Al", 0.3376, 0.6961, 0.0049], ["O", 0.7171, 0.8339, 0.691], ["Sn", 0.5995, 0.7617, 0.8255], ["Al", 0.9783, 0.9048, 0.9498], ["O", 0.9092, 0.2802, 0.6754], ["O", 0.4462, 0.7976, 0.0165], ["Al", 0.5663, 0.9913, 0.9789], ["O", 0.9453, 0.8253, 0.6206], ["Al", 0.474, 0.2548, 0.494], ["O", 0.3053, 0.5328, 0.6734], ["O", 0.7279, 0.3167, 0.9977], ["O", 0.1699, 0.1292, 0.3256], ["O", 0.9436, 0.1869, 0.3305], ["O", 0.0637, 0.7894, 0.9826], ["Al", 0.5065, 0.5436, 0.1305], ["O", 0.3687, 0.3298, 0.5611], ["Sn", 0.3427, 0.9082, 0.0967], ["O", 0.5246, 0.1272, 0.5673], ["Al", 0.1524, 0.525, 0.6762], ["O", 0.0558, 0.0302, 0.9072], ["O", 0.238, 0.7641, 0.3508], ["Al", 0.9182, 0.1099, 0.2092], ["O", 0.5527, 0.8947, 0.5402], ["Al", 0.3614, 0.1746, 0.0314], ["Al", 0.9178, 0.9531, 0.5409], ["O", 0.2468, 0.7575, 0.1031], ["Al", 0.6409, 0.5619, 0.5323], ["Al", 0.0599, 0.1435, 0.4187], ["O", 0.7939, 0.2904, 0.4716], ["Al", 0.1188, 0.6902, 0.8783], ["Al", 0.5568, 0.1946, 0.699], ["O", 0.7434, 0.4949, 0.6104], ["O", 0.404, 0.1573, 0.3971], ["Al", 0.6835, 0.8339, 0.5471], ["Al", 0.2705, 0.4679, 0.2732], ["Al", 0.2946, 0.2084, 0.3175], ["O", 0.4719, 0.1297, 0.7948], ["O", 0.9545, 0.4433, 0.0828], ["Al", 0.2313, 0.6683, 0.454], ["O", 0.5518, 0.3185, 0.3929], ["Al", 0.6843, 0.6644, 0.3273], ["O", 0.6828, 0.6997, 0.4894], ["Al", 0.8805, 0.3194, 0.3621], ["O", 0.7864, 0.9206, 0.4726], ["O", 0.244, 0.341, 0.3493], ["O", 0.26, 0.962, 0.2345], ["O", 0.3756, 0.9428, 0.4429], ["Sn", 0.9391, 0.5283, 0.2372], ["O", 0.8229, 0.3755, 0.2379], ["Al", 0.4282, 0.4215, 0.653], ["O", 0.4172, 0.4915, 0.2519], ["Al", 0.8512, 0.8811, 0.7284], ["O", 0.2701, 0.7059, 0.8761], ["O", 0.0871, 0.1911, 0.7457], ["O", 0.5976, 0.4224, 0.1767], ["Al", 0.5946, 0.359, 0.0461], ["O", 0.1364, 0.3912, 0.7551], ["Al", 0.1849, 0.0783, 0.1834], ["O", 0.1145, 0.5865, 0.9904], ["Al", 0.7595, 0.9934, 0.0864], ["Al", 0.0611, 0.3143, 0.6445], ["O", 0.0177, 0.0163, 0.4675], ["O", 0.173, 0.4592, 0.1674], ["O", 0.4616, 0.2879, 0.0207], ["O", 0.0651, 0.6235, 0.7573], ["O", 0.6739, 0.8152, 0.291], ["O", 0.1413, 0.6669, 0.5683], ["O", 0.3764, 0.5647, 0.0472], ["O", 0.4417, 0.8559, 0.2303], ["O", 0.5123, 0.5461, 0.6097], ["O", 0.5456, 0.9282, 0.8471], ["O", 0.2338, 0.3922, 0.9508], ["O", 0.7996, 0.0184, 0.2307], ["O", 0.5747, 0.3234, 0.6236], ["Sn", 0.3932, 0.4312, 0.938], ["Al", 0.4033, 0.6368, 0.6449], ["O", 0.0879, 0.2591, 0.5041], ["Al", 0.5712, 0.8068, 0.1785], ["Al", 0.1299, 0.4032, 0.4364], ["Al", 0.0641, 0.7447, 0.6615], ["O", 0.8127, 0.6137, 0.2898], ["O", 0.9965, 0.4202, 0.3586], ["O", 0.8854, 0.8463, 0.8583], ["Al", 0.1598, 0.2857, 0.8599], ["Al", 0.7446, 0.1955, 0.9037], ["O", 0.3094, 0.9474, 0.8643], ["O", 0.5818, 0.6593, 0.1842], ["O", 0.5507, 0.4864, 0.987], ["O", 0.6934, 0.2158, 0.7642], ["O", 0.2129, 0.5344, 0.3955], ["O", 0.3613, 0.7187, 0.5314], ["O", 0.2965, 0.1864, 0.1656], ["O", 0.3581, 0.9191, 0.673], ["O", 0.6, 0.0296, 0.3505], ["Al", 0.5453, 0.4328, 0.3147], ["Al", 0.1097, 0.4371, 0.038], ["O", 0.6841, 0.0841, 0.985], ["O", 0.1473, 0.821, 0.7553], ["Al", 0.1093, 0.6966, 0.0958], ["O", 0.0282, 0.6612, 0.2067], ["Al", 0.9437, 0.1478, 0.7452], ["O", 0.4441, 0.0458, 0.0396], ["Al", 0.494, 0.0394, 0.4463], ["Al", 0.7174, 0.9515, 0.339], ["Al", 0.9867, 0.146, 0.9985], ["Al", 0.2941, 0.8218, 0.7787], ["O", 0.047, 0.0963, 0.1382], ["O", 0.6384, 0.9037, 0.0808], ["O", 0.8745, 0.1959, 0.0962], ["O", 0.8847, 0.1606, 0.8806], ["O", 0.2244, 0.0157, 0.0472], ["Al", 0.2025, 0.0414, 0.9056], ["O", 0.8945, 0.977, 0.0437], ["Sn", 0.7519, 0.3329, 0.6217], ["O", 0.084, 0.4486, 0.5704], ["Al", 0.8466, 0.3396, 0.0982], ["Al", 0.3241, 0.8727, 0.3273], ["O", 0.61, 0.5431, 0.3863]]}, "structure_after_r2scan": {"lattice_angstrom": [[11.505, -0.227, 0.034], [-0.227, 12.243, 0.102], [0.034, 0.102, 12.031]], "sites_fractional": [["Al", 0.4094, 0.844, 0.5537], ["O", 0.895, 0.0108, 0.6823], ["O", 0.4429, 0.3811, 0.7879], ["O", 0.4801, 0.6905, 0.7773], ["Al", 0.4123, 0.0177, 0.7782], ["O", 0.0153, 0.2536, 0.9891], ["O", 0.2488, 0.1883, 0.9309], ["Al", 0.3571, 0.7162, 0.9785], ["O", 0.7287, 0.8258, 0.6991], ["Sn", 0.5662, 0.8233, 0.7506], ["Al", 0.9668, 0.8941, 0.959], ["O", 0.9072, 0.2626, 0.67], ["O", 0.449, 0.8404, 0.986], ["Al", 0.5552, 0.9755, 0.9831], ["O", 0.932, 0.8171, 0.6155], ["Al", 0.464, 0.2688, 0.4882], ["O", 0.2992, 0.5269, 0.6972], ["O", 0.745, 0.3134, 0.9898], ["O", 0.1679, 0.1314, 0.3237], ["O", 0.9435, 0.1872, 0.3436], ["O", 0.0679, 0.7946, 0.9861], ["Al", 0.5156, 0.5514, 0.1084], ["O", 0.3506, 0.3335, 0.557], ["Sn", 0.3411, 0.9138, 0.1002], ["O", 0.5155, 0.1304, 0.5647], ["Al", 0.1443, 0.507, 0.7029], ["O", 0.0404, 0.0204, 0.9095], ["O", 0.2649, 0.756, 0.3619], ["Al", 0.9143, 0.1095, 0.2281], ["O", 0.559, 0.8355, 0.5781], ["Al", 0.3674, 0.1818, 0.0331], ["Al", 0.9221, 0.95, 0.5461], ["O", 0.2678, 0.7595, 0.0918], ["Al", 0.6432, 0.5504, 0.5313], ["Al", 0.0649, 0.1455, 0.4269], ["O", 0.7878, 0.3078, 0.4608], ["Al", 0.1112, 0.7031, 0.872], ["Al", 0.5453, 0.205, 0.6908], ["O", 0.7455, 0.4881, 0.6146], ["O", 0.3968, 0.1647, 0.3935], ["Al", 0.7095, 0.8094, 0.5511], ["Al", 0.2796, 0.4804, 0.2796], ["Al", 0.2919, 0.2177, 0.3072], ["O", 0.4451, 0.1502, 0.7823], ["O", 0.9819, 0.4468, 0.068], ["Al", 0.2313, 0.6626, 0.4625], ["O", 0.5335, 0.3346, 0.38], ["Al", 0.7154, 0.6592, 0.3425], ["O", 0.7176, 0.6822, 0.4967], ["Al", 0.8896, 0.3219, 0.3561], ["O", 0.7881, 0.915, 0.477], ["O", 0.2467, 0.347, 0.3374], ["O", 0.2605, 0.9595, 0.2422], ["O", 0.3861, 0.9386, 0.4506], ["Sn", 0.9619, 0.5186, 0.2298], ["O", 0.8602, 0.3592, 0.2155], ["Al", 0.4227, 0.4164, 0.6496], ["O", 0.4236, 0.5032, 0.2323], ["Al", 0.8689, 0.8749, 0.7384], ["O", 0.2699, 0.7386, 0.8594], ["O", 0.0854, 0.1862, 0.76], ["O", 0.6134, 0.4383, 0.1676], ["Al", 0.614, 0.3668, 0.0435], ["O", 0.1133, 0.3839, 0.7802], ["Al", 0.1803, 0.0709, 0.1873], ["O", 0.1326, 0.6063, 0.9818], ["Al", 0.7504, 0.0225, 0.0952], ["Al", 0.0664, 0.3026, 0.6542], ["O", 0.0267, 0.0184, 0.4773], ["O", 0.1783, 0.5, 0.1774], ["O", 0.4708, 0.293, 0.0184], ["O", 0.0633, 0.619, 0.7579], ["O", 0.6815, 0.8016, 0.3027], ["O", 0.1145, 0.6698, 0.5481], ["O", 0.3869, 0.581, 0.0111], ["O", 0.4498, 0.8597, 0.2259], ["O", 0.5053, 0.5415, 0.6019], ["O", 0.5481, 0.9597, 0.8292], ["O", 0.2281, 0.3934, 0.9671], ["O", 0.7984, 0.0112, 0.2418], ["O", 0.5652, 0.3255, 0.6076], ["Sn", 0.399, 0.4322, 0.9298], ["Al", 0.4061, 0.626, 0.6662], ["O", 0.0996, 0.2555, 0.5124], ["Al", 0.5841, 0.8063, 0.1835], ["Al", 0.1452, 0.3987, 0.4492], ["Al", 0.0454, 0.7273, 0.6523], ["O", 0.8272, 0.5903, 0.2907], ["O", 0.0109, 0.4207, 0.3646], ["O", 0.8866, 0.8225, 0.8643], ["Al", 0.1343, 0.2849, 0.8887], ["Al", 0.7283, 0.1952, 0.8987], ["O", 0.2767, 0.98, 0.8374], ["O", 0.5804, 0.674, 0.144], ["O", 0.5616, 0.4835, 0.976], ["O", 0.6818, 0.2253, 0.7587], ["O", 0.2337, 0.5296, 0.4115], ["O", 0.3479, 0.713, 0.5652], ["O", 0.2971, 0.1814, 0.1636], ["O", 0.3789, 0.8977, 0.6886], ["O", 0.5969, 0.0119, 0.3693], ["Al", 0.5504, 0.4464, 0.3006], ["Al", 0.1329, 0.4762, 0.0439], ["O", 0.6635, 0.0882, 0.985], ["O", 0.1119, 0.8197, 0.7479], ["Al", 0.1221, 0.7047, 0.0923], ["O", 0.0299, 0.6657, 0.1968], ["Al", 0.9381, 0.138, 0.7506], ["O", 0.4362, 0.0502, 0.0311], ["Al", 0.4832, 0.0593, 0.4404], ["Al", 0.7171, 0.9414, 0.3461], ["Al", 0.9553, 0.1098, 0.0042], ["Al", 0.2536, 0.8538, 0.7751], ["O", 0.0339, 0.0759, 0.1481], ["O", 0.6382, 0.915, 0.0933], ["O", 0.8491, 0.1675, 0.1063], ["O", 0.8633, 0.1403, 0.8764], ["O", 0.2122, 0.0057, 0.0506], ["Al", 0.1859, 0.0569, 0.9174], ["O", 0.8734, 0.9738, 0.0321], ["Sn", 0.7557, 0.3309, 0.6164], ["O", 0.0966, 0.4369, 0.5853], ["Al", 0.893, 0.3178, 0.072], ["Al", 0.3362, 0.8726, 0.3272], ["O", 0.6107, 0.5521, 0.3841]]}, "notes_on_the_results": {"why_null": "Values of dielectric_dependent_pbe0_with_vibrations that aren't known to be sound are left out."}, "run_times": ["r²SCAN and HSE06 on the channel's crystal in our DFT code (8 atoms): 8 s on 16 vCPUs (Intel Xeon).", "melt and quench of the insulator on the channel with PET-MAD, 10 runs (292 atoms): 1,385 to 2,320 s each on 16 vCPUs (AMD EPYC).", "r²SCAN relaxation of the stack in our DFT code, 10 runs (388 atoms): 195 to 873 s each on 16 vCPUs (AMD EPYC, Intel Xeon).", "melt, quench and vibrations of the glass with PET-MAD, on its energy's gradient, 6 runs (125 atoms): 2,498 to 5,514 s each on 4 vCPUs (AMD EPYC, Intel Xeon).", "r²SCAN relaxation of the glass in our DFT code, 6 runs (125 atoms): 71 to 887 s each on 16 vCPUs (AMD EPYC, Intel Xeon).", "levels of the glass in our DFT code, once with HSE06 and twice with dielectric-dependent PBE0, 6 runs (125 atoms): 195 to 324 s each on 16 vCPUs (AMD EPYC)."]}